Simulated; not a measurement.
{"material": "amorphous SiO₂/largely crystalline HfO₂ with an oxide layer of 75% Li and 25% Y", "family": "dipole layers between amorphous silica and largely crystalline hafnia", "design": {"dopant": "Y", "codopant": "Li", "share": 75}, "added_cations_1e14_per_cm2": {"Li": 5.44, "Y": 1.81}, "method": "Learned potentials made this structure. NEP89 quenched the two films, and PET-MAD relaxed them, and then, with every mass set to 25 u, melted the middle of the stack at 5000 K, held it at 3200 K for 4.5 ps, cooled it to 1400 K in 9 ps and then to 100 K, and relaxed it. r²SCAN at 500 eV (PAW, Γ point, dipole correction) then relaxed it for up to 12 steps, towards 0.12 eV/Å. Atoms tagged 0 stayed where the potentials put them, and those tagged 2 moved as one body. The undoped stacks' and crystalline oxides' values were calculated beforehand in the DFT code, with the same PAW files. A threshold shift is the vacuum step of a blank, which is the same stack with a layer of HfO₂, less this stack's.", "check_against_measurements": "This method missed its check: for six elements, differences between mean shifts were 0.32 V off, where 0.25 was allowed and predicting no change gives 0.44. That supports a large change's direction, and not its size. The other quantities are unchecked. No measured shift was compared for Li. Measured with Y alone, in other stacks: −0.14 V for 0.1 nm of its oxide, and −0.22 V for 0.7 nm (Zheng et al., IEEE Transactions on Electron Devices, 2022).", "limits": "There is no silicon channel, gate metal or fixed charge, and the layer was put at the interface by hand. The potentials have no explicit long-range electrostatics. PET-MAD's energies favour large dipoles more than r²SCAN's do, so it probably exaggerates differences between layers. The slab's free faces can set its gap. The melt's height is fixed by an assumed volume for each oxide, which the added thickness mostly repeats.", "note": "This is one small glass. Its step scatters from glass to glass by 0.6 to 1.2 V, depending on the layer, so only the mean of many is a prediction. A state's shares are as the DFT code divides it among the atoms, and another division would give other shares.", "zero_of_the_shifts": "The blank only adds HfO₂ to HfO₂, which should shift nothing, yet its vacuum step lies 0.26 ± 0.05 V from that of the stack with no layer, for an unknown cause. So the zero of these shifts is unsure by about that much, and those from the blank were mostly more negative than the measured ones.", "threshold_shift_of_all_cells_V": {"mean": -0.751, "standard_error": 0.082, "cells": 127, "mean_from_the_stack_with_no_layer": -0.49}, "r2SCAN": {"vacuum_step_hafnia_less_silica_eV": -0.912, "slab_gap_eV": 4.347, "highest_filled_state_shares": {"O": 0.95, "Si": 0.01, "Hf": 0.04, "Li": 0.0, "Y": 0.0}, "lowest_empty_state_shares": {"O": 0.39, "Si": 0.0, "Hf": 0.61, "Li": 0.0, "Y": 0.0}, "threshold_shift_V": -0.714, "largest_force_left_eV_per_angstrom": 0.113, "dopants": {"Li": {"effective_coordination_number": 2.97, "oxygen_bond_angstrom": 1.943, "share_of_its_oxygens_on_Si": 0.56, "share_of_its_oxygens_on_Hf": 0.5}, "Y": {"effective_coordination_number": 5.93, "oxygen_bond_angstrom": 2.266, "share_of_its_oxygens_on_Si": 0.67, "share_of_its_oxygens_on_Hf": 0.5}}, "Si_O_Si_bridges": 41, "oxygens_on_one_Si": 14, "O_O_bonds": 0}, "structure_from_the_learned_potentials": {"cell_angstrom": [10.5, 10.5, 28.0], "elements": "O Si O O O O O O O O O O O Si Si Si O O Si Si O O O O Si Si O Si Si O Si O Si O O O O Si O Si Si O O O Si O O O O O Si O O O O O O O Si O Si O Si O O Si Si Si Si O O O O Hf O O O Hf O O O Hf O O Hf O O Hf Hf O O Hf O O O O Hf O O O O Hf Hf O Hf O Hf Hf O Hf O O O Hf O O Hf O O Hf O O O Hf Hf O Hf O O O O Hf Hf O O Hf O O O O O Hf O O Li O Li O O O Y Li O Y Li O Li Li", "tags": "10011000111011110011001000001110011011000111110101101001111000011100110012112122211122112221111112212122222121121222112122112111221221122111222111111111111111", "positions_angstrom": [[9.223, 8.722, 12.866], [8.002, 7.991, 6.088], [7.133, 3.147, 7.459], [7.886, 6.507, 9.551], [2.81, 5.512, 11.108], [8.863, 3.274, 5.551], [6.727, 7.056, 5.701], [1.797, 2.548, 8.538], [10.446, 6.895, 11.393], [4.552, 5.793, 15.297], [9.892, 3.829, 12.92], [3.029, 1.208, 6.624], [0.872, 9.384, 11.598], [9.486, 8.057, 14.353], [9.879, 2.534, 11.983], [4.037, 8.93, 14.042], [7.755, 9.486, 5.426], [6.931, 1.698, 5.202], [6.639, 4.174, 13.611], [4.408, 0.391, 11.84], [6.109, 5.636, 7.834], [7.339, 0.576, 7.562], [10.28, 3.061, 10.458], [2.779, 5.827, 8.439], [5.842, 5.8, 6.247], [6.678, 1.872, 8.329], [9.803, 2.257, 8.007], [6.895, 0.259, 6.003], [4.56, 8.904, 9.491], [5.474, 8.21, 14.01], [3.926, 4.571, 14.479], [10.271, 7.116, 8.219], [10.006, 3.238, 6.688], [0.573, 1.462, 12.416], [5.013, 4.258, 13.282], [5.298, 10.439, 6.006], [7.242, 5.671, 13.793], [7.027, 2.168, 11.457], [10.113, 4.796, 7.134], [2.876, 5.554, 6.84], [8.895, 7.682, 8.877], [7.08, 2.128, 9.844], [7.056, 3.672, 12.083], [4.949, 9.835, 10.738], [10.02, 8.438, 11.46], [9.672, 1.4, 16.904], [8.03, 8.326, 7.672], [5.089, 5.811, 10.098], [1.516, 6.285, 6.255], [5.582, 1.54, 11.869], [1.294, 0.424, 11.343], [4.183, 9.732, 8.171], [8.492, 1.627, 11.944], [0.881, 2.665, 6.039], [4.234, 6.1, 6.116], [9.203, 8.743, 10.072], [4.248, 10.396, 13.341], [3.381, 7.871, 9.908], [3.445, 6.243, 9.86], [3.01, 3.944, 6.646], [10.464, 6.344, 6.795], [6.355, 4.455, 5.431], [4.367, 0.51, 7.209], [7.173, 3.421, 14.948], [0.643, 0.719, 9.879], [6.289, 6.483, 9.181], [2.219, 2.569, 6.958], [7.271, 3.165, 5.846], [0.369, 2.17, 9.225], [5.853, 8.029, 9.093], [9.401, 7.14, 5.789], [5.075, 1.674, 8.112], [7.562, 7.163, 19.129], [9.184, 9.975, 22.37], [3.858, 1.923, 19.127], [9.602, 9.268, 18.176], [5.684, 8.511, 20.977], [9.074, 5.578, 18.692], [2.184, 0.734, 20.79], [2.185, 3.259, 20.978], [7.435, 0.768, 22.746], [6.279, 6.926, 15.247], [3.804, 3.171, 15.251], [0.333, 4.499, 18.933], [7.433, 7.393, 21.267], [3.933, 6.019, 22.738], [2.912, 8.11, 13.268], [3.798, 2.92, 17.184], [2.185, 9.976, 22.372], [3.936, 8.827, 22.798], [9.182, 0.728, 20.787], [5.74, 0.686, 18.668], [7.228, 10.094, 18.169], [7.303, 4.629, 19.061], [1.816, 9.355, 17.839], [10.407, 9.009, 15.328], [6.966, 3.519, 17.343], [3.935, 0.769, 22.742], [2.185, 8.509, 20.979], [4.145, 9.918, 18.527], [5.685, 5.985, 20.785], [1.972, 5.797, 18.736], [3.934, 2.144, 21.271], [9.184, 3.254, 20.982], [5.684, 4.728, 22.367], [7.431, 3.578, 22.797], [3.933, 7.395, 21.268], [0.41, 3.046, 17.386], [7.433, 8.827, 22.793], [3.642, 8.34, 17.341], [5.641, 1.905, 17.074], [0.436, 3.576, 22.797], [7.069, 5.546, 16.703], [5.685, 9.977, 22.37], [9.186, 8.506, 20.979], [0.432, 6.017, 22.747], [9.008, 0.586, 18.575], [3.876, 6.897, 19.042], [9.188, 5.978, 20.786], [2.269, 0.562, 18.714], [2.179, 5.983, 20.788], [3.935, 3.578, 22.796], [0.446, 7.1, 19.147], [0.308, 8.132, 17.177], [0.434, 7.389, 21.272], [2.085, 6.93, 17.002], [5.885, 6.114, 18.555], [3.619, 9.174, 15.589], [0.435, 8.825, 22.798], [7.434, 6.02, 22.738], [7.426, 1.994, 19.061], [2.184, 4.727, 22.37], [7.433, 2.141, 21.272], [0.427, 3.888, 15.599], [5.072, 4.343, 17.885], [0.435, 2.141, 21.271], [5.684, 3.261, 20.976], [10.309, 6.646, 14.166], [5.586, 7.65, 17.115], [0.453, 1.613, 19.151], [5.687, 0.735, 20.79], [9.184, 4.726, 22.37], [0.432, 0.766, 22.742], [2.108, 1.695, 17.09], [7.79, 8.437, 17.745], [8.113, 7.812, 15.167], [1.744, 5.31, 15.801], [2.444, 4.919, 13.947], [8.978, 3.891, 17.316], [2.885, 0.789, 11.347], [1.686, 6.557, 12.72], [9.317, 5.394, 11.805], [9.702, 6.45, 16.962], [9.078, 5.024, 15.258], [10.199, 0.359, 15.491], [2.326, 4.271, 17.485], [4.494, 4.646, 11.552], [1.098, 3.515, 13.938]]}, "structure_after_r2SCAN": {"cell_angstrom": [10.5, 10.5, 28.0], "elements": "O Si O O O O O O O O O O O Si Si Si O O Si Si O O O O Si Si O Si Si O Si O Si O O O O Si O Si Si O O O Si O O O O O Si O O O O O O O Si O Si O Si O O Si Si Si Si O O O O Hf O O O Hf O O O Hf O O Hf O O Hf Hf O O Hf O O O O Hf O O O O Hf Hf O Hf O Hf Hf O Hf O O O Hf O O Hf O O Hf O O O Hf Hf O Hf O O O O Hf Hf O O Hf O O O O O Hf O O Li O Li O O O Y Li O Y Li O Li Li", "tags": "10011000111011110011001000001110011011000111110101101001111000011100110012112122211122112221111112212122222121121222112122112111221221122111222111111111111111", "positions_angstrom": [[9.166, 8.569, 12.878], [8.002, 7.991, 6.088], [7.133, 3.147, 7.459], [7.88, 6.512, 9.545], [2.818, 5.436, 11.087], [8.863, 3.274, 5.551], [6.727, 7.056, 5.701], [1.797, 2.548, 8.538], [10.456, 6.849, 11.375], [4.499, 5.474, 15.282], [9.818, 3.714, 12.959], [3.029, 1.208, 6.624], [0.807, 9.39, 11.651], [9.375, 7.8, 14.325], [9.86, 2.467, 11.965], [3.995, 8.606, 13.992], [7.755, 9.486, 5.426], [6.931, 1.698, 5.202], [6.571, 3.926, 13.584], [4.426, 0.225, 11.896], [6.109, 5.636, 7.834], [7.339, 0.576, 7.562], [10.279, 3.02, 10.464], [2.779, 5.827, 8.439], [5.842, 5.8, 6.247], [6.678, 1.872, 8.329], [9.803, 2.257, 8.007], [6.895, 0.259, 6.003], [4.548, 8.868, 9.467], [5.394, 7.815, 13.903], [3.868, 4.276, 14.436], [10.271, 7.116, 8.219], [10.006, 3.238, 6.688], [0.607, 1.464, 12.42], [4.956, 4.012, 13.226], [5.298, 10.439, 6.006], [7.206, 5.403, 13.806], [7.033, 1.998, 11.464], [10.113, 4.796, 7.134], [2.876, 5.554, 6.84], [8.895, 7.682, 8.877], [7.046, 2.05, 9.857], [7.039, 3.503, 12.065], [4.962, 9.758, 10.725], [10.014, 8.384, 11.477], [9.616, 0.979, 16.85], [8.03, 8.326, 7.672], [5.094, 5.802, 10.101], [1.516, 6.285, 6.255], [5.639, 1.334, 11.965], [1.31, 0.39, 11.364], [4.183, 9.732, 8.171], [8.526, 1.49, 11.897], [0.881, 2.665, 6.039], [4.234, 6.1, 6.116], [9.202, 8.725, 10.088], [4.259, 10.095, 13.346], [3.371, 7.844, 9.902], [3.447, 6.219, 9.865], [3.01, 3.944, 6.646], [10.464, 6.344, 6.795], [6.355, 4.455, 5.431], [4.367, 0.51, 7.209], [7.088, 3.11, 14.886], [0.696, 0.704, 9.884], [6.291, 6.476, 9.18], [2.219, 2.569, 6.958], [7.271, 3.165, 5.846], [0.376, 2.147, 9.225], [5.832, 8.006, 9.037], [9.401, 7.14, 5.789], [5.075, 1.674, 8.112], [7.509, 6.732, 19.071], [9.124, 9.517, 22.31], [3.804, 1.506, 19.054], [9.523, 8.841, 18.145], [5.624, 8.054, 20.916], [9.003, 5.16, 18.616], [2.124, 0.276, 20.73], [2.125, 2.802, 20.918], [7.374, 0.311, 22.685], [6.233, 6.636, 15.241], [3.741, 2.854, 15.173], [0.261, 4.081, 18.861], [7.373, 6.935, 21.206], [3.872, 5.561, 22.677], [2.808, 7.865, 13.223], [3.749, 2.493, 17.096], [2.124, 9.519, 22.311], [3.875, 8.369, 22.737], [9.122, 0.271, 20.727], [5.686, 0.274, 18.598], [7.162, 9.685, 18.088], [7.241, 4.198, 18.986], [1.758, 8.927, 17.805], [10.402, 8.622, 15.307], [6.906, 3.119, 17.262], [3.874, 0.311, 22.681], [2.124, 8.052, 20.919], [4.085, 9.508, 18.466], [5.625, 5.528, 20.724], [1.913, 5.376, 18.68], [3.874, 1.686, 21.21], [9.124, 2.797, 20.921], [5.624, 4.27, 22.306], [7.371, 3.121, 22.736], [3.872, 6.937, 21.208], [0.352, 2.626, 17.342], [7.373, 8.369, 22.733], [3.58, 7.926, 17.295], [5.589, 1.495, 16.996], [0.375, 3.118, 22.736], [7.026, 5.187, 16.662], [5.625, 9.52, 22.31], [9.126, 8.048, 20.918], [0.371, 5.559, 22.686], [8.943, 0.165, 18.516], [3.809, 6.463, 18.985], [9.127, 5.521, 20.725], [2.22, 0.143, 18.651], [2.118, 5.525, 20.727], [3.874, 3.12, 22.736], [0.377, 6.669, 19.084], [0.242, 7.719, 17.153], [0.373, 6.932, 21.211], [2.026, 6.505, 16.944], [5.826, 5.691, 18.496], [3.609, 8.796, 15.559], [0.374, 8.368, 22.738], [7.373, 5.562, 22.677], [7.367, 1.563, 19.007], [2.124, 4.269, 22.309], [7.373, 1.684, 21.211], [0.42, 3.48, 15.559], [5.017, 3.933, 17.779], [0.374, 1.683, 21.21], [5.624, 2.803, 20.916], [10.073, 6.342, 14.021], [5.536, 7.282, 17.108], [0.395, 1.188, 19.089], [5.626, 0.277, 20.729], [9.124, 4.268, 22.31], [0.372, 0.309, 22.682], [2.058, 1.264, 17.015], [7.718, 8.032, 17.704], [8.007, 7.633, 15.165], [1.735, 4.871, 15.811], [2.38, 4.626, 13.911], [8.919, 3.475, 17.23], [2.911, 0.692, 11.428], [1.598, 6.288, 12.715], [9.203, 5.493, 12.184], [9.656, 6.037, 16.876], [9.065, 4.614, 15.198], [10.269, -0.03, 15.467], [2.288, 3.831, 17.478], [4.496, 4.584, 11.517], [1.127, 3.139, 13.901]]}, "run_times": ["melt and quench of 2 cells with the learned potential PET-MAD, 64 runs (158 atoms): 1,985 to 5,179 s each on 4 vCPUs (AMD EPYC, Intel Xeon).", "r²SCAN relaxation, 127 runs (158 atoms): 90 to 595 s each on 16 vCPUs (AMD EPYC, Intel Xeon).", "HSE06 single point, 4 runs (158 atoms): 403 to 1,016 s each on 16 vCPUs (AMD EPYC, Intel Xeon)."]}